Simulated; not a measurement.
{"formula": "YbSeO4", "space_group": "Cmcm", "property": "relaxed structure and formation energy", "method": {"name": "r²SCAN", "program": "dft", "known_error": "On oxides and halides in our tests, it missed measured formation enthalpies by 0.07 eV per atom and volumes by 1% on average. Its competing phases and elements may have used any of our builds. Put on one zero, their energies agreed within 0.13 meV per atom in nine of ten, but about one magnetic run in fifty ended in another state."}, "notes": ["A learned potential took the relaxation's first steps, and DFT finished it. No distortion of lower symmetry was looked for, except any that an order of spins or orbitals brings, so the crystal may be unstable against one.", "The hull is built from a list of measured and predicted phases of these elements, in the same method. Most of those were relaxed by a learned potential and then loosely by DFT, which in a few left the potential's cell as it was.", "A label such as O1 counts that element's sites, in the structure's order.", "The formation energy is relative to fcc Yb, trigonal Se and O₂ molecules.", "r²SCAN binds trivalent Yb too weakly, by about 0.6 eV for each Yb atom beyond its usual error, and divalent YbCl₂ by 0.4, in our tests against measurement."], "caution": "Some of these results are doubtful; see the notes after them.", "structure": {"cell": {"a": 7.212, "b": 6.43, "c": 7.187}, "sites": [["Yb", "4c", 0, 0.1338, 0.25], ["Se", "4c", 0, 0.6407, 0.25], ["O", "8f", 0, 0.1953, 0.5687], ["O", "8g", 0.1839, 0.4824, 0.25]], "relaxed_in": "r²SCAN", "before_relaxation": {"source": "a calculated one from the Open Quantum Materials Database", "space_group": "Cmcm", "cell": {"a": 7.1, "b": 6.309, "c": 7.125}, "sites": [["Yb", "4c", 0, 0.1351, 0.25], ["Se", "4c", 0, 0.6411, 0.25], ["O", "8f", 0, 0.1948, 0.5668], ["O", "8g", 0.1872, 0.4818, 0.25]]}}, "values": {"formation_energy_eV_per_atom": -1.768, "energy_above_hull_meV_per_atom": 186, "cohesive_energy_eV_per_atom": 4.42, "band_gap_eV": 0.0, "states_at_fermi_level_per_eV_per_atom": 0.5, "unenhanced_sommerfeld_coefficient_mJ_per_K2_per_mol_of_atoms": 1.19, "density_g_per_cm3": 6.3, "volume_Å3_per_atom": 13.89, "magnetic_order": "none", "formation_energy_with_spin_orbit_eV_per_atom": -1.763, "band_gap_with_spin_orbit_eV": 0.0, "states_at_fermi_level_with_spin_orbit_per_eV_per_atom": null, "dimensions_of_bonding": 3, "is_polar": false, "nearest_neighbours_Å": {"Se–O": 1.67, "Yb–O": 2.32}, "neighbours": {"Yb": "8 O at 2.32 to 2.60 Å [distorted YbO₈ triangular dodecahedron]", "Se": "4 O (2 at 1.67 and 2 at 1.68 Å) [SeO₄ tetrahedron, angles 102 to 113°]", "O1": "1 Se at 1.68 Å and 2 Yb at 2.32 and 2.49 Å", "O2": "1 Se at 1.67 Å and 2 Yb at 2.48 and 2.60 Å"}, "shortest_distances_of_other_pairs_Å": {"Yb–Yb": 3.98}, "lowest_mixture_of_other_formulas": [{"formula": "Yb2(SeO4)3", "space_group": "P2_1/c", "share_of_atoms": 0.413, "formation_energy_eV_per_atom": -1.579, "structure_is_from": "the Materials Project"}, {"formula": "Yb2(SeO3)3", "space_group": "P-1", "share_of_atoms": 0.389, "formation_energy_eV_per_atom": -1.858, "structure_is_by_analogy": true}, {"formula": "Yb6SeO12", "space_group": "R-3", "share_of_atoms": 0.198, "formation_energy_eV_per_atom": -2.925, "structure_is_by_analogy": true}], "energy_above_that_mixture_meV_per_atom": 186}, "notes_on_the_results": {"notes": ["The values with spin–orbit coupling rest on a further run, with no atom moved. All the others leave it out. The states vary steeply with energy near the Fermi level, so their average can be far from the density at that level itself.", "The states at the Fermi level are averaged over about 0.1 eV. Its bands overlap so little that this average may be what gives it most of them, so they and the Sommerfeld coefficient are only rough.", "Through its 8 O, Yb shares edges with 2 Yb and 2 Se, and corners with 4 Yb and 4 Se. Through its 4 O, Se shares edges with 2 Yb, and corners with 4 Yb.", "Another structure of this formula, one built by analogy with a form of CaSeO₄, in space group Cmce, lies 61 meV per atom below the crystal. That structure has a formation energy of −1.828 eV per atom and 14.0 Å³ per atom, and is listed with 24 atoms in its primitive cell. On its own mesh of k-points, that structure's gap is zero in r²SCAN (a full calculation may find another magnetic order, and a gap that differs by about 1 eV).", "No moments survive from a start with parallel spins.", "Any gap is under 0.05 eV, as the valence and conduction bands touch or nearly do. r²SCAN puts ytterbium's filled 4f states too high, which often closes a gap. In that functional the crystal's electrons nearly fill whole bands, so the real one may well be a semiconductor."]}, "run_times": {"relaxation_and_ground_state": ["The learned potential PET-MAD, first guess at the structure, which DFT may not use (12 atoms): 9 s on 4 vCPUs (AMD EPYC).", "r²SCAN single point, 3 runs (12 atoms): from 4 s (108 k-points, light settings) to 12 s (500 k-points) on 4 vCPUs (AMD EPYC), summing to 24 s.", "r²SCAN relaxation (12 atoms, 216 k-points, 7 steps): 16 s on 16 vCPUs (Intel Xeon).", "r²SCAN single point (12 atoms, 108 k-points, spin-polarised, light settings): 12 s on 4 vCPUs (AMD EPYC).", "r²SCAN single point with band energies (12 atoms, 256 k-points, bands at 214 k-points): 5 s on 16 vCPUs (AMD EPYC).", "r²SCAN single point with density of states (12 atoms, 108 k-points, 864-point k-mesh for the density of states): 10 s on 16 vCPUs (Intel Xeon).", "r²SCAN+SOC single point with density of states (12 atoms, 108 k-points, 864-point k-mesh for the density of states): 12 s on 16 vCPUs (AMD EPYC).", "Together these used 14 vCPU-minutes."]}}